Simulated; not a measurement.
{"formula": "PrCuSi", "space_group": "P6_3/mmc", "property": "electric field gradients and quadrupole couplings", "method": {"name": "r²SCAN", "program": "our DFT code", "known_error": "In our tests on 74 crystals, 83 quadrupole couplings of various elements lay typically 10% from the measured ones, and within 25% four times in five, though small ones can be far off."}, "notes": ["The gradients are for atoms at rest. Vzz is the tensor's principal value of largest size. A coupling is the size of eQVzz/h, for the isotope's tabulated quadrupole moment Q (Stone, IAEA, INDC(NDS)-0833, 2021).", "In our tests on five metals of lanthanides with 4f in the core, each relaxed in both codes, our DFT code's and VASP's gradients at atoms other than the lanthanide and Pt differed by up to a quarter, and small ones and their asymmetries by more.", "Any hyperfine field from the 4f moments of Pr is left out.", "The remaining notes are on the crystal's structure and ground state.", "Pr is calculated as trivalent, with its 4f electrons held in the core, so their moment and levels are left out. Its PAW file is pslibrary's, regenerated with an added f projector that was set by agreement with VASP."], "caution": "Some of these results are doubtful; see the notes after them.", "structure": {"cell": {"a": 4.171, "c": 8.263}, "sites": [["Pr", "2a", 0, 0, 0], ["Cu", "2c", "1/3", "2/3", 0.25], ["Si", "2d", "1/3", "2/3", 0.75]], "relaxed_in": "r²SCAN", "starting_structure": "a measured one from the Crystallography Open Database"}, "values": {"sites": {"Pr": {"Vzz_1e21_V_per_m2": null}, "Cu": {"Vzz_1e21_V_per_m2": 8.0, "asymmetry": 0.0, "Vzz_axis": "along c", "isotope": "63Cu", "quadrupole_coupling_size_MHz": 42.5, "highest_NQR_line_MHz": 21.3}, "Si": {"Vzz_1e21_V_per_m2": -0.38, "asymmetry": 0.0}}}, "ground_state": {"method": "r²SCAN", "program": "our DFT code", "energy_above_hull_meV_per_atom": 0, "magnetic_order_without_4f_moments": "none"}, "notes_on_the_results": {"notes": ["In 10²¹ V/m², Vzz comes out as −4.15 (asymmetry 0.00) at Pr. That isn't given as a value, since the 4f electrons are frozen as a round shell, which leaves out their own gradient.", "By Löwdin's projections, Cu's d orbitals hold 9.69 electrons, and dxy + dx²−y² − (dxz + dyz)/2 − dz² is −0.05, with z along the axis of Vzz. These counts move charge from anions to cations, so they compare only between sites with like neighbours, and to about 0.03 electron. A positive imbalance makes Vzz more positive, but uneven p orbitals, which aren't counted, often outweigh it.", "At Si, a coarser mesh of k-points may change the gradient by up to a quarter, or by 0.04 × 10²¹ V/m² where it is small.", "The remaining notes are on the crystal's structure and ground state.", "Learned potentials relaxed some other structures of this formula and put them higher, and DFT didn't calculate them, so one may still be lower."]}, "run_times": {"this_property": ["Our DFT code, r²SCAN single point with electric field gradients (6 atoms, 4,000 k-points): 10 s on 16 vCPUs (AMD EPYC).", "Our DFT code, r²SCAN single point with electric field gradients (6 atoms, 1,800 k-points): 18 s on 4 vCPUs (AMD EPYC).", "Our DFT code, r²SCAN single point (6 atoms, 864 k-points): 14 s on 4 vCPUs (AMD EPYC).", "Together these used 4.8 vCPU-minutes."]}}